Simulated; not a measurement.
{"subject": "Diffusion of one Cu adatom at a B step (with a triangular microfacet) of Hf(0001)", "series": ["Adatoms at a B step (with a triangular microfacet) of Hf(0001), in which the adatom changes", "Cu adatoms at a B step (with a triangular microfacet) of metals' close-packed faces, in which the substrate's metal changes"], "substrate": "The cell has Hf₁₀₈ and one adatom, in 9.48 × 22.45 Å at 90°, and is 26.1 Å high. It was cut from the hcp crystal (a = 3.160 Å in PBEsol, and r²SCAN+rVV10's c/a of 1.577), with close-packed rows along x, and its lowest 54 atoms are held. The slab is the vicinal (1 0 -1 8) face, whose straight steps have no kinks and lie only four or five rows apart. The clean slab was relaxed in each semilocal method, also from one random shake, which found nothing lower by over 0.02 eV. No other reconstruction was tried, whatever the real face does.", "method": {"PBEsol": "Plane-wave PAW in the DFT code, with a cutoff of 420 eV (the middle of a smooth one), 4 × 2 k-points shifted off Γ, Gaussian smearing of 0.15 eV extrapolated to zero, and a dipole correction. Sites and saddles were run without spin, unless a test of each found a lower magnetic state. Each site and saddle is converged to 0.03 eV/Å on DFT's own forces, and each saddle's DFT curvature along its path is negative or nearly zero, unless a doubt says otherwise. Forces had an SCF tolerance of 1e-6 eV an atom, which is looser than the default. Each energy had the default, and the program's search for lower electronic states. In a magnetic slab that search keeps the order of the slab's moments.", "r²SCAN+rVV10": "Converged in the same way at its own lattice constant (+0.8%), with a cutoff of 450 eV. Its points began at PBEsol's, and it had no search of its own for other sites or paths.", "RPBE": "Converged in the same way at its own lattice constant (+2.3%), with a cutoff of 420 eV. Its points began at PBEsol's, and it had no search of its own for other sites or paths.", "search": "The learned potential PET-MAD-S v1.6.0 and then PET-OMAD-S v1.0.0, corrected to this case's 43 PBEsol points, proposed the structures. From 23 unlike places it found 8 sites and traced 6 paths between sites, and 3 exchanges with one surface atom, of which DFT followed the lowest if it came within about 0.6 eV of the hops. Every energy here is DFT's, but which sites a saddle joins, and the stability of each point in other directions, rest on that corrected potential.", "left_out": "The energies have no zero-point or thermal part, and no spin–orbit coupling. The cell is neutral, and the surface has no defects but those named."}, "known_errors": ["Against 5 measured barriers along steps, r²SCAN+rVV10's median error is 35% (0.27 eV), and against 10 measured Ehrlich–Schwoebel barriers it is 0.15 eV (120% of their mean size), with 0.68 eV the worst. PBEsol's are 39% and 136%, and RPBE's 30% and 98%. Always guessing the median measured value would err by 18% and 0.05 eV (44%), so both miss our marks. It was noticed afterwards that one measured descent probably counts from a trap at the step's brink. Counted so, r²SCAN+rVV10's median error falls to 0.10 eV (85%), which still misses. Real steps have kinks, at which descent can be easier. On flat faces, mostly of metals, r²SCAN+rVV10's barriers have a median error of 26% against 87 measurements, which misses our mark of 20%.", "Against 26 measured adsorption energies of metal atoms, nearly all on metals, r²SCAN+rVV10's median error is 26% (0.53 eV; always guessing the measured median gives 15%), and it binds too strongly in 21. That misses our mark of 10%.", "A harder search from other starts, begun on another potential, was made for 7 random cases of this sort (1 slower one had not ended, and may do worse). It changed none of 27 barriers by over 0.03 eV, and 1 more had a value in only one of the searches. Rearranged structures are only met by chance, and it met one over 0.1 eV below the usual search's lowest in none of those cases.", "In 4 random cases at steps, one more layer with a finer k-mesh and more vacuum changed barriers by a mean of 0.02 eV (4% of their mean size) and at most 0.05 eV, and adsorption energies by a mean of 0.01 eV (1% or less of their mean size) and at most 0.01 eV. It changed one case's Ehrlich–Schwoebel barriers by more, from +0.09 to -0.06 eV by a hop, and from -0.07 to -0.16 by exchange. Wider terraces weren't tried. "], "meanings": "An adsorption energy is from the clean slab and the free atom, and is negative where the atom binds. The terrace's hop runs along the step, between the first and second rows behind the edge's own. A barrier for descending counts from the lowest site at the brink, or from the terrace's if the brink has none. An Ehrlich–Schwoebel barrier is the descent's saddle less that of the terrace's hop. In an exchange the adatom takes the place of an atom of the edge, and pushes it out to the step's foot. Exchange on the terrace and along the foot isn't covered, though on some (100) faces it is the terrace's easier move.", "doubts": ["Some of these results are doubtful; see the notes after them."], "energies_eV": {"barrier for hopping on the terrace": {"PBEsol": 0.112, "r²SCAN+rVV10": 0.127, "RPBE": 0.109}, "barrier for hopping along the step's foot": {"PBEsol": 0.262, "r²SCAN+rVV10": 0.376, "RPBE": 0.284}, "barrier for descending by a hop": {"PBEsol": 0.821, "r²SCAN+rVV10": 0.876, "RPBE": 0.697}, "Ehrlich–Schwoebel barrier, by a hop": {"PBEsol": 0.743, "r²SCAN+rVV10": 0.739, "RPBE": 0.603}, "barrier for descending by exchange": {"PBEsol": 0.509, "r²SCAN+rVV10": 0.578, "RPBE": 0.707}, "Ehrlich–Schwoebel barrier, by exchange": {"PBEsol": 0.431, "r²SCAN+rVV10": 0.441, "RPBE": 0.614}, "energy at the step's foot, from the terrace": {"PBEsol": -0.467, "r²SCAN+rVV10": -0.532, "RPBE": -0.332}, "adsorption energy at the step's foot": {"PBEsol": -4.376, "r²SCAN+rVV10": -4.475, "RPBE": -3.543}}, "agreement_between_methods": ["The barrier for hopping along the step's foot spans 0.114 eV among these 3 methods, or 37% of their mean size.", "The adsorption energy at the step's foot spans 0.932 eV among these 3 methods, or 23% of their mean size.", "Of descent by a hop and descent by exchange, descent by exchange is lower in PBEsol and r²SCAN+rVV10, while the two lie within 0.02 eV in RPBE.", "They agree on the sign of each energy that more than one of them gives."], "rates_per_second": {"about": "At 25, 100, 250 and 400 °C, for crossing one copy of that saddle from the site that its barrier counts from, by transition-state theory with no tunnelling or recrossing. Every method takes PBEsol's prefactors, which treat the adatom alone, on a held slab, as a quantum harmonic oscillator. The prefactors haven't been checked against measurements, and an error of 0.1 eV in a barrier changes a rate 49-fold at 25 °C and 5.6-fold at 400 °C.", "hopping on the terrace": {"prefactor": "1.9e12, 1.9e12, 1.9e12, 1.9e12 (from vibrations of 2.6, 2.7 and 4.9 THz at the site, and 3.6 and 5.0 THz across the saddle)", "note": "The barrier is under 3 kT from 250 °C in PBEsol, r²SCAN+rVV10 and RPBE. The motion is then no longer by separate hops, and the rate is only a scale.", "PBEsol": "2.4e10, 5.8e10, 1.6e11, 2.7e11", "r²SCAN+rVV10": "1.3e10, 3.6e10, 1.1e11, 2.1e11", "RPBE": "2.7e10, 6.4e10, 1.7e11, 2.9e11", "fastest_over_slowest": "2, 1.8, 1.5, 1.4"}, "hopping along the step's foot": {"prefactor": "1.5e12, 1.5e12, 1.5e12, 1.5e12 (from vibrations of 2.4, 3.1 and 4.7 THz at the site, and 4.4 and 5.2 THz across the saddle)", "PBEsol": "5.6e7, 4.3e8, 4.5e9, 1.6e10", "r²SCAN+rVV10": "6.6e5, 1.3e7, 3.6e8, 2.3e9", "RPBE": "2.4e7, 2.2e8, 2.8e9, 1.1e10", "fastest_over_slowest": "85, 35, 13, 7.1"}, "descending by a hop": {"prefactor": "2.3e12, 2.3e12, 2.3e12, 2.3e12 (from vibrations of 2.6, 2.6 and 5.1 THz at the site, and 3.2 and 4.7 THz across the saddle)", "PBEsol": "3.0e-2, 1.9e1, 2.8e4, 1.6e6", "r²SCAN+rVV10": "3.6e-3, 3.4e0, 8.3e3, 6.3e5", "RPBE": "3.8e0, 8.8e2, 4.4e5, 1.4e7", "fastest_over_slowest": "1.1e3, 2.6e2, 53, 22"}, "descending by exchange": {"prefactor": "1.9e12, 1.9e12, 1.9e12, 1.9e12 (assumed to be that for hopping on the terrace, so these rates may be tenfold off or more)", "PBEsol": "4.7e3, 2.5e5, 2.4e7, 2.9e8", "r²SCAN+rVV10": "3.2e2, 2.9e4, 5.1e6, 8.9e7", "RPBE": "2.1e0, 5.3e2, 2.9e5, 9.6e6", "fastest_over_slowest": "2.2e3, 4.7e2, 81, 30"}}, "sites_and_saddles_in_PBEsol": {"terrace site": {"nearest_neighbours_A": "1 Hf at 2.64, 2 Hf at 2.65", "distance_beyond_the_edge's_row_A": -3.57, "height_over_the_edge's_row_A": 1.97, "most_displaced_atom_of_the_slab": "Hf, by 0.03 Å", "adatom's_Hirshfeld_moment_muB": 0.0, "change_in_the_work_function_eV": -0.03, "atoms_around_the_adatom_A": "Cu 0.00 0.00 0.00; Hf 0.00 -1.42 -2.23; Hf 1.59 1.35 -1.64; Hf -1.59 1.35 -1.64; Hf 0.00 3.92 -1.12; Hf 3.15 -1.42 -2.20; Hf -3.15 -1.42 -2.20"}, "saddle on the terrace": {"energy_over_the_terrace_site_eV": 0.112, "nearest_neighbours_A": "2 Hf at 2.56", "distance_beyond_the_edge's_row_A": -4.0, "height_over_the_edge's_row_A": 1.96, "most_displaced_atom_of_the_slab": "Hf, by 0.14 Å", "adatom's_Hirshfeld_moment_muB": 0.0, "change_in_the_work_function_eV": -0.03, "adatom's_rough_share_of_the_motion_along_the_path": 0.97, "atoms_around_the_adatom_A": "Cu 0.00 0.00 0.00; Hf -0.82 1.82 -1.59; Hf 0.83 -1.02 -2.19; Hf -2.26 -0.96 -2.04; Hf 2.32 1.71 -1.47; Hf -0.77 0.41 -4.25"}, "site at the brink": {"energy_over_the_terrace_site_eV": 0.034, "nearest_neighbours_A": "1 Hf at 2.62, 2 Hf at 2.64", "distance_beyond_the_edge's_row_A": -1.71, "height_over_the_edge's_row_A": 1.98, "most_displaced_atom_of_the_slab": "Hf, by 0.04 Å", "adatom's_Hirshfeld_moment_muB": 0.0, "change_in_the_work_function_eV": 0.0, "atoms_around_the_adatom_A": "Cu 0.00 0.00 0.00; Hf 0.00 2.12 -1.53; Hf 1.58 -0.46 -2.06; Hf -1.59 -0.46 -2.06; Hf 3.17 2.11 -1.52; Hf -3.17 2.11 -1.52; Hf 0.00 -3.22 -2.62"}, "saddle of the descent by a hop": {"energy_over_the_terrace_site_eV": 0.855, "nearest_neighbours_A": "2 Hf at 2.60", "distance_beyond_the_edge's_row_A": 1.23, "height_over_the_edge's_row_A": 1.7, "most_displaced_atom_of_the_slab": "Hf, by 0.05 Å", "adatom's_Hirshfeld_moment_muB": 0.0, "change_in_the_work_function_eV": 0.07, "adatom's_rough_share_of_the_motion_along_the_path": 0.96, "atoms_around_the_adatom_A": "Cu 0.00 0.00 0.00; Hf -1.55 -0.81 -1.92; Hf 1.55 -0.81 -1.92; Hf 0.00 0.57 -4.05; Hf 0.00 -3.43 -2.43; Hf 1.58 3.22 -3.37; Hf -1.58 3.22 -3.37"}, "saddle of the descent by exchange": {"energy_over_the_terrace_site_eV": 0.543, "nearest_neighbours_A": "1 Hf at 2.48, 2 Hf at 2.63", "distance_beyond_the_edge's_row_A": -1.1, "height_over_the_edge's_row_A": 1.23, "most_displaced_atom_of_the_slab": "Hf, by 0.99 Å, with its neighbours 1 Cu at 2.48, 2 Hf at 2.83, 2 Hf at 3.06, 1 Hf at 3.29 Å", "adatom's_Hirshfeld_moment_muB": 0.0, "change_in_the_work_function_eV": 0.07, "adatom's_rough_share_of_the_motion_along_the_path": 0.42, "atoms_around_the_adatom_A": "Cu 0.00 0.00 0.00; Hf 0.00 2.32 -0.87; Hf 1.67 -1.42 -1.45; Hf -1.68 -1.42 -1.45; Hf 2.88 1.30 -0.96; Hf -2.89 1.30 -0.96; Hf 0.00 0.15 -3.34"}, "site at the step's foot": {"energy_over_the_terrace_site_eV": -0.467, "nearest_neighbours_A": "1 Hf at 2.54, 2 Hf at 2.80, 1 Hf at 2.86, 1 Hf at 2.87", "distance_beyond_the_edge's_row_A": 2.38, "height_over_the_edge's_row_A": -0.35, "most_displaced_atom_of_the_slab": "Hf, by 0.05 Å", "adatom's_Hirshfeld_moment_muB": 0.0, "change_in_the_work_function_eV": 0.05, "atoms_around_the_adatom_A": "Cu 0.00 0.00 0.00; Hf 0.00 -1.03 -2.32; Hf 1.56 1.64 -1.64; Hf -1.57 1.64 -1.64; Hf 1.55 -2.40 -0.14; Hf -1.56 -2.40 -0.14; Hf 3.17 -1.02 -2.27; Hf -3.18 -1.02 -2.27"}, "saddle along the step's foot": {"energy_over_the_terrace_site_eV": -0.204, "nearest_neighbours_A": "1 Hf at 2.55, 1 Hf at 2.56, 2 Hf at 2.75", "distance_beyond_the_edge's_row_A": 2.28, "height_over_the_edge's_row_A": -0.44, "most_displaced_atom_of_the_slab": "Hf, by 0.27 Å", "adatom's_Hirshfeld_moment_muB": 0.0, "change_in_the_work_function_eV": 0.04, "adatom's_rough_share_of_the_motion_along_the_path": 0.92, "atoms_around_the_adatom_A": "Cu 0.00 0.00 0.00; Hf 0.00 1.90 -1.71; Hf 0.00 -2.56 0.04; Hf -1.56 -0.92 -2.07; Hf 1.57 -0.92 -2.07; Hf -3.15 1.70 -1.49; Hf 3.15 1.70 -1.49; Hf -3.16 -2.36 -0.04; Hf 3.16 -2.36 -0.04"}}, "clean_surface": {"work_function_eV": {"PBEsol": 4.03, "r²SCAN+rVV10": 4.02, "RPBE": 3.82}, "largest_Hirshfeld_moment_of_an_atom_muB": {"PBEsol": 0.0, "r²SCAN+rVV10": 0.84, "RPBE": 0.0}}, "free_atom": {"moment_muB": {"PBEsol": 1.0, "r²SCAN+rVV10": 1.0, "RPBE": 1.0}}, "notes_on_the_results": {"doubts": ["For the saddle of the descent by a hop, the program warned in RPBE that it couldn't rule out a lower magnetic state.", "The clean slab is magnetic in r²SCAN+rVV10 (up to 0.84 μB on an atom), but not in PBEsol and RPBE. That magnetism may be an error of the functional, which its values then carry."]}, "run_times": ["r²SCAN+rVV10 relaxation of a bulk metal in the DFT code (2 atoms): 16 s on 8 vCPUs (AMD EPYC).", "r²SCAN+rVV10 relaxation of a clean slab (108 atoms): 656 s on one H100.", "PBEsol relaxation of a bulk metal in the DFT code (2 atoms): 10 s on 8 vCPUs (AMD EPYC).", "PBEsol relaxation of a clean slab, 2 runs (108 atoms): 37 to 56 s each on one H100.", "search for sites and paths on the learned potential PET-MAD-S v1.6.0 (109 atoms): 312 s on 8 vCPUs (Intel Xeon).", "PBEsol single points that steer the search in the DFT code, 6 runs (109 atoms): 535 to 2,233 s each on 16 vCPUs (AMD EPYC 9755, Intel Xeon 6975P-C).", "search for sites and paths on the learned potential PET-OMAD-S v1.0.0, corrected to the DFT points so far, 4 runs (109 atoms): 264 to 317 s each on 8 vCPUs (AMD EPYC, Intel Xeon).", "PBEsol points that settle a minimum, and its search for lower states, in the DFT code, 5 runs (109 atoms): 69 to 84 s each on one H100.", "PBEsol points that settle a saddle, and its search for lower states, in the DFT code, 4 runs (109 atoms): 77 to 93 s each on one H100.", "PBEsol single point of a clean slab, with the search for lower states, in the DFT code (108 atoms): 53 s on one H100.", "PBEsol states of a free atom in the DFT code (1 atoms): 11 s on 8 vCPUs (AMD EPYC).", "PBEsol single points for the adatom's vibrations in the DFT code, 4 runs (109 atoms): 44 to 68 s each on one H100.", "PBEsol single points for the adatom's vibrations in the DFT code, 2 runs (109 atoms): 1,447 to 1,970 s each on 16 vCPUs (Intel Xeon 6975P-C).", "r²SCAN+rVV10 single point of a clean slab, with the search for lower states, in the DFT code (108 atoms): 179 s on one H100.", "r²SCAN+rVV10 states of a free atom in the DFT code (1 atoms): 31 s on 8 vCPUs (AMD EPYC).", "r²SCAN+rVV10 points that settle a minimum, and its search for lower states, in the DFT code, 2 runs (109 atoms): 201 to 216 s each on one H100.", "r²SCAN+rVV10 points that settle a saddle, and its search for lower states, in the DFT code (109 atoms): 5,925 s on 32 vCPUs (Intel Xeon 6975P-C).", "r²SCAN+rVV10 points that settle a minimum, and its search for lower states, in the DFT code (109 atoms): 6,464 s on 32 vCPUs (Intel Xeon 6975P-C).", "r²SCAN+rVV10 points that settle a saddle, and its search for lower states, in the DFT code, 3 runs (109 atoms): 252 to 482 s each on one H100.", "RPBE relaxation of a bulk metal in the DFT code (2 atoms): 22 s on 8 vCPUs (AMD EPYC).", "RPBE relaxation of a clean slab, 2 runs (108 atoms): 85 to 247 s each on one H100.", "RPBE single point of a clean slab, with the search for lower states, in the DFT code (108 atoms): 235 s on one H100.", "RPBE states of a free atom in the DFT code (1 atoms): 11 s on 8 vCPUs (AMD EPYC).", "RPBE points that settle a minimum, and its search for lower states, in the DFT code, 3 runs (109 atoms): 202 to 245 s each on one H100.", "RPBE points that settle a saddle, and its search for lower states, in the DFT code, 4 runs (109 atoms): 233 to 306 s each on one H100."]}